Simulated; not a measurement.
{"formula": "C30H28N2O4", "space_group": "P-1", "property": "relaxed structure and formation energy", "method": {"name": "r²SCAN+rVV10", "program": "dft", "known_error": "On molecular and organic crystals with hydrogen in our tests, none with a Hubbard U, it put 14 formation energies 0.1 eV per atom below their measured enthalpies, and made volumes 5% too small, on average. Its competing phases and elements may have used any of our builds. Put on one zero, their energies agreed within 0.13 meV per atom in nine of ten, but about one magnetic run in fifty ended in another state."}, "notes": ["The hull is built from a list of measured and predicted phases of these elements, in the same method. Most of those were relaxed by a learned potential and then loosely by DFT, which in a few left the potential's cell as it was.", "The formation energy leaves out zero-point energy, which matters with so much hydrogen.", "The cohesive energy is relative to free atoms, and not to free molecules.", "An organic compound can lie far above the hull and still keep, since its bonds change only over high barriers.", "The groups are judged by their atoms' distances, and leave out bonds to metals.", "A label such as C1 counts that element's sites, in the structure's order.", "The formation energy is relative to graphite, H₂ molecules, O₂ molecules and N₂ molecules.", "Our list of phases has no other structure of this formula, so none was compared.", "In a crystal of molecules, the gap in r²SCAN+rVV10 was typically 35 to 45% narrower than by G₀W₀ in our tests."], "values": {"formation_energy_eV_per_atom": -0.157, "energy_above_hull_meV_per_atom": 161, "cohesive_energy_eV_per_atom": 5.12, "band_gap_eV": 2.75, "gap_is_direct": false, "least_direct_gap_eV": 2.87, "density_g_per_cm3": 1.41, "volume_Å3_per_atom": 8.87, "magnetic_order": "none", "covalent_groups_of_non_metals_per_formula_unit": {"C30H28N2O4": 1}, "dimensions_of_bonding": 0, "is_polar": false, "nearest_neighbours_Å": {"C–H": 1.08, "C–O": 1.21, "C–C": 1.38, "C–N": 1.4}, "neighbours": {"C1, C8, C10, C11 and C13": "1 H at 1.08 Å and 2 C at 1.38 to 1.40 Å (C–C–C 117 to 124°)", "C2, C9 and C14": "3 C at 1.38 to 1.53 Å", "C3": "2 C at 1.39 and 1.40 Å and 1 N at 1.43 Å", "C4 and C12": "1 O at 1.21 Å, 1 N at 1.40 to 1.41 Å and 1 C at 1.48 Å", "C5, C6 and C15": "3 H at 1.09 to 1.10 Å and 1 C at 1.53 to 1.54 Å", "C7": "4 C (2 at 1.53 and 2 at 1.54 Å)", "H1, H2, H3, H4, H5, H6, H7, H8, H9, H10, H11, H12, H13 and H14": "1 C at 1.08 to 1.10 Å", "O1 and O2": "1 C at 1.21 Å", "N": "3 C (1 at 1.40, 1 at 1.41 and 1 at 1.43 Å)"}, "lowest_mixture_of_other_formulas": [{"formula": "C", "share_of_atoms": 0.414}, {"formula": "CH4", "space_group": "I-43m", "share_of_atoms": 0.273, "formation_energy_eV_per_atom": -0.258, "structure_is_from": "the Materials Project"}, {"formula": "NH3·H2O", "space_group": "Pbca", "share_of_atoms": 0.219, "formation_energy_eV_per_atom": -0.675}, {"formula": "H2O", "space_group": "R-3", "share_of_atoms": 0.094, "formation_energy_eV_per_atom": -1.067, "structure_is_from": "the Materials Project"}], "energy_above_that_mixture_meV_per_atom": 161}, "structure": {"cell": {"a": 5.793, "b": 8.231, "c": 12.756, "alpha": 71.89, "beta": 83.07, "gamma": 80.05}, "sites": [["C", "2i", 0.0108, 0.345, 0.4816], ["C", "2i", 0.1079, 0.6383, 0.4197], ["C", "2i", 0.1152, 0.4764, 0.4041], ["C", "2i", 0.1164, 0.4451, 0.2151], ["C", "2i", 0.1414, 0.8329, 0.2222], ["C", "2i", 0.1577, 0.9516, 0.3763], ["C", "2i", 0.2224, 0.7881, 0.3395], ["C", "2i", 0.2664, 0.3336, 0.0458], ["C", "2i", 0.2884, 0.3587, 0.1462], ["C", "2i", 0.3148, 0.7936, 0.8426], ["C", "2i", 0.3347, 0.8189, 0.9442], ["C", "2i", 0.4559, 0.333, 0.3087], ["C", "2i", 0.459, 0.2434, 0.001], ["C", "2i", 0.4933, 0.2954, 0.2011], ["C", "2i", 0.4911, 0.7415, 0.3365], ["H", "2i", -0.0323, 0.9918, 0.3826], ["H", "2i", 0.0231, 0.2253, 0.4618], ["H", "2i", 0.0498, 0.149, 0.7776], ["H", "2i", 0.108, 0.3812, 0.0021], ["H", "2i", 0.2116, 0.7332, 0.183], ["H", "2i", 0.1558, 0.8418, 0.7993], ["H", "2i", 0.2055, 0.9525, 0.171], ["H", "2i", 0.1876, 0.8883, 0.9812], ["H", "2i", 0.2274, 0.9346, 0.4553], ["H", "2i", 0.2364, 0.0555, 0.3144], ["H", "2i", 0.4299, 0.1468, 0.7168], ["H", "2i", 0.4465, 0.2223, 0.9222], ["H", "2i", 0.4482, 0.2904, 0.5809], ["H", "2i", 0.4445, 0.367, 0.6961], ["O", "2i", 0.083, 0.4861, 0.8031], ["O", "2i", 0.4182, 0.7145, 0.6155], ["N", "2i", 0.2316, 0.433, 0.3085]], "relaxed_in": "r²SCAN+rVV10", "before_relaxation": {"source": "a measured one from the Crystallography Open Database", "space_group": "P-1", "cell": {"a": 5.925, "b": 8.413, "c": 12.849, "alpha": 71.28, "beta": 82.25, "gamma": 80.09}, "sites": [["C", "2i", 0.0077, 0.3495, 0.4803], ["C", "2i", 0.1107, 0.6367, 0.4204], ["C", "2i", 0.1145, 0.4788, 0.404], ["C", "2i", 0.1215, 0.4482, 0.215], ["C", "2i", 0.1396, 0.8361, 0.2244], ["C", "2i", 0.1706, 0.9427, 0.3795], ["C", "2i", 0.2259, 0.7854, 0.3403], ["C", "2i", 0.274, 0.3367, 0.0477], ["C", "2i", 0.2921, 0.3616, 0.1473], ["C", "2i", 0.322, 0.7891, 0.8401], ["C", "2i", 0.3391, 0.815, 0.94], ["C", "2i", 0.4506, 0.3384, 0.3093], ["C", "2i", 0.4631, 0.2468, 0.0044], ["C", "2i", 0.4884, 0.2992, 0.2025], ["C", "2i", 0.4891, 0.7369, 0.3328], ["H", "2i", 0.0044, 0.9797, 0.3817], ["H", "2i", 0.0155, 0.246, 0.4642], ["H", "2i", 0.0278, 0.1332, 0.7705], ["H", "2i", 0.1382, 0.3791, 0.0102], ["H", "2i", 0.1804, 0.7405, 0.1945], ["H", "2i", 0.1861, 0.8301, 0.8026], ["H", "2i", 0.2115, 0.9332, 0.1757], ["H", "2i", 0.2129, 0.8763, 0.971], ["H", "2i", 0.2216, 0.9152, 0.4535], ["H", "2i", 0.2505, 0.0338, 0.3285], ["H", "2i", 0.4386, 0.1664, 0.7162], ["H", "2i", 0.4566, 0.2276, 0.936], ["H", "2i", 0.4567, 0.2946, 0.5935], ["H", "2i", 0.4698, 0.3593, 0.6966], ["O", "2i", 0.0724, 0.4842, 0.8037], ["O", "2i", 0.4287, 0.7065, 0.6155], ["N", "2i", 0.2315, 0.4376, 0.3078]]}}, "measured": ["Measured at 120 K: a = 5.925 Å, b = 8.413 Å, c = 12.849 Å, α = 71.28°, β = 82.25° and γ = 80.09° (Journal of Organic Chemistry, 2007; COD 4022727). The relaxed volume is 4.6% smaller. In the measured cell, the relaxed fractional coordinates put every atom but H within 0.10 Å of its measured place, and every H within 0.25 Å. A measured place of H is often rough, above all where it was found with X-rays, which hardly see H and put it too near the atom that it is bonded to."], "notes_on_the_results": {"notes": ["DFT reaches this structure both by itself and after a learned potential has taken the relaxation's first steps. No distortion of lower symmetry was looked for, except any that an order of spins or orbitals brings, so the crystal may be unstable against one.", "The strongest bonds, judged by their lengths, form separate C₃₀H₂₈O₄N₂ groups, and the shortest contact between those is H–H at 2.12 Å. Between atoms other than H it is C–O at 3.08 Å.", "No moments survive from a start with parallel spins.", "The band gap is indirect, from Γ to the zone-boundary point k = (0.5, 0.5, 0). The least direct gap lies at the zone-boundary point k = (0, 0, 0.5). Here k is in the reciprocal axes of the conventional cell."]}, "run_times": {"relaxation_and_ground_state": ["The learned potential PET-MAD, first guess at the structure, which DFT may not use (64 atoms): 48 s on 4 vCPUs (AMD EPYC).", "r²SCAN+rVV10 single point, 2 runs (64 atoms, spin-polarised): 18 s (24 k-points) and 23 s (18 k-points) on 16 vCPUs (AMD EPYC).", "r²SCAN+rVV10 relaxation, 4 runs (64 atoms): from 17 s (16 k-points, 8 steps) to 28 s (84 k-points, 2 steps) on 16 vCPUs (AMD EPYC), summing to 89 s.", "r²SCAN+rVV10 single point with band energies, 2 runs (64 atoms, 24 k-points): 19 s (bands at 52 k-points) and 27 s (bands at 110 k-points) on 16 vCPUs (AMD EPYC).", "Together these used 50 vCPU-minutes."]}}